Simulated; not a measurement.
{"formula": "Ba2FeO4", "space_group": "P2_1/c", "property": "electric field gradients and quadrupole couplings", "method": {"name": "r²SCAN+U (U = 2.5 eV on Fe)", "program": "dft", "known_error": "In our tests on 74 crystals, none a known magnet or with a U, 83 quadrupole couplings lay typically 10% from the measured ones, but small ones can be far off, and in four salts with nearly degenerate d orbitals Fe's Mössbauer splittings were mostly 1.6 to 3 times too large."}, "notes": ["The gradients are for atoms at rest. Vzz is the tensor's principal value of largest size. A coupling is the size of eQVzz/h, for the isotope's tabulated quadrupole moment Q (Stone, IAEA, INDC(NDS)-0833, 2021). A site's number counts its element's sites in the structure's order.", "The gradients are those of the magnetic state, whose order, uneven filling of the orbitals or slight distortion can give a site a gradient or an asymmetry that the structure's symmetry forbids. Where it makes a site's atoms differ, the largest is given. An NQR line leaves out the hyperfine field of that order, which would split it.", "The remaining notes are on the crystal's structure and ground state.", "A real form can lie above another if it is made at high pressure or temperature. DFT can also misrank two forms, as r²SCAN puts rutile above anatase, and hcp Co above bcc.", "In our tests on oxides, the gap in r²SCAN with a U missed measured ones by 0.5 eV on average, and was about as often too wide as too narrow.", "r²SCAN+U can choose the wrong magnetic order, or give one to a crystal that really has none."], "caution": "Some of these results are doubtful; see the notes after them.", "values": {"sites": {"Ba1": {"Vzz_1e21_V_per_m2": -7.5, "asymmetry": 0.83, "isotope": "137Ba", "quadrupole_coupling_size_MHz": 42.8, "highest_NQR_line_MHz": 23.7}, "Ba2": {"Vzz_1e21_V_per_m2": -5.33, "asymmetry": 0.68, "isotope": "137Ba", "quadrupole_coupling_size_MHz": 30.4, "highest_NQR_line_MHz": 16.4}, "Fe": {"Vzz_1e21_V_per_m2": 2.9, "asymmetry": 0.14}, "O1": {"Vzz_1e21_V_per_m2": 6.28, "asymmetry": 0.39, "Vzz_axis": "at 20° to its shortest bond (to Fe)", "isotope": "17O", "quadrupole_coupling_size_MHz": 3.89, "highest_NQR_line_MHz": 1.13}, "O2": {"Vzz_1e21_V_per_m2": 5.68, "asymmetry": 0.45, "Vzz_axis": "at 17° to its shortest bond (to Fe)", "isotope": "17O", "quadrupole_coupling_size_MHz": 3.52, "highest_NQR_line_MHz": 1.02}, "O3": {"Vzz_1e21_V_per_m2": 6.67, "asymmetry": 0.47, "Vzz_axis": "at 23° to its shortest bond (to Fe)", "isotope": "17O", "quadrupole_coupling_size_MHz": 4.13, "highest_NQR_line_MHz": 1.19}, "O4": {"Vzz_1e21_V_per_m2": 5.98, "asymmetry": 0.39, "Vzz_axis": "at 21° to its shortest bond (to Fe)", "isotope": "17O", "quadrupole_coupling_size_MHz": 3.7, "highest_NQR_line_MHz": 1.08}}}, "structure": {"cell": {"a": 6.137, "b": 7.672, "c": 11.482, "beta": 118.31}, "sites": [["Ba", "4e", 0.0251, 0.0065, 0.3032], ["Ba", "4e", 0.3212, 0.6536, 0.5783], ["Fe", "4e", 0.3414, 0.2218, 0.5836], ["O", "4e", 0.1293, 0.187, 0.1323], ["O", "4e", 0.243, 0.1638, 0.929], ["O", "4e", 0.3113, 0.5056, 0.1017], ["O", "4e", 0.3326, 0.7433, 0.3385]], "relaxed_in": "r²SCAN+U (U = 2.5 eV on Fe)", "starting_structure": "a measured one from the Crystallography Open Database"}, "ground_state": {"method": "r²SCAN+U", "program": "dft", "energy_above_hull_meV_per_atom": 34, "magnetic_order": "antiferromagnetic"}, "notes_on_the_results": {"notes": ["By Löwdin's projections, O1's p orbital along the axis of Vzz holds 1.54 electrons, and the two across it 1.71 each on average; O3's p orbital along the axis of Vzz holds 1.53 electrons, and the two across it 1.72 each on average; O4's p orbital along the axis of Vzz holds 1.55 electrons, and the two across it 1.71 each on average. These counts move charge from anions to cations, so they compare only between sites with like neighbours, and to about 0.03 electron. In our tests an imbalance of under 0.2 electron followed the gradient poorly.", "Where the asymmetry is near 1, Vzz's sign and axis say little.", "The remaining notes are on the crystal's structure and ground state.", "The crystal lies 34 meV per atom above another structure of this formula, one from our own calculations in space group Cmce.", "The electrons with a U may settle in several states, and this is the lowest that a search found in this cell."]}, "run_times": {"this_property": ["r²SCAN+U single point with electric field gradients (56 atoms, 48 k-points, spin-polarised): 63 s on 16 vCPUs (AMD EPYC).", "r²SCAN+U single point (56 atoms, 48 k-points, spin-polarised): 92 s on 16 vCPUs (AMD EPYC).", "Together these used 41 vCPU-minutes."]}}